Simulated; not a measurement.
{"formula": "Ra2EuMoO6", "space_group": "Fm-3m", "property": "band gap", "method": {"name": "HSE06, without phonons or spin–orbit coupling", "program": "dft", "known_error": "In our tests HSE06 and r²SCAN disagreed on which magnets are half-metals, as on Co₂MnSi and Co₂FeSi, and we have no test of one spin's gap against measurement."}, "notes": ["HSE06 exaggerates a metal's splitting of the spins, and can make a half-metal of one that really has no such gap, or no moments.", "The calculation keeps the crystal's symmetry, so it could miss a gap that needs orbitals or charges to order, or atoms to pair.", "Spin–orbit coupling, which is left out, can open a gap in a partly filled 4d or 5d shell.", "The remaining notes are on the crystal's structure and ground state.", "Nearly all the compounds of Ra from which the hull is built are copies of like elements' compounds, so a missing competing phase is likelier than usual.", "r²SCAN can make the volume of a compound of divalent Eu 5% too small. It also binds trivalent Eu too weakly, by about 0.6 eV for each Eu atom beyond its usual error, in our test against measurement.", "r²SCAN can choose the wrong magnetic order in a metal."], "caution": "The crystal's structure or ground state is in some doubt; see the notes after the results.", "values": {"band_gap_eV": 0.0, "gap_of_one_spin_eV": 3.79}, "structure": {"cell": {"a": 8.602}, "sites": [["Ra", "8c", 0.25, 0.25, 0.25], ["Eu", "4a", 0, 0, 0], ["Mo", "4b", 0.5, 0.5, 0.5], ["O", "24e", 0.2735, 0, 0]], "relaxed_in": "r²SCAN", "starting_structure": "a guess, made by putting other elements into another crystal's structure, with its cell estimated from like compounds, by learned potentials and a fit to DFT's volumes"}, "ground_state": {"method": "r²SCAN", "program": "dft", "energy_above_hull_meV_per_atom": 0, "band_gap_eV": 0.0, "band_gap_with_spin_orbit_eV": 0.0, "magnetic_order": "ferromagnetic"}, "notes_on_the_results": {"notes": ["It is a half-metal in HSE06: the minority spin has a gap of 3.79 eV, with the Fermi level about 3.3 eV above the gap's lower edge.", "In r²SCAN it is a half-metal too.", "The remaining notes are on the crystal's structure and ground state.", "The crystal's relaxation began in space group P-1 with 10 atoms in the primitive cell, and ended within 0.03 Å of the higher symmetry of space group Fm-3m.", "One compound that might be among its lowest competing phases, Ra₃Eu₄O₉ (structure by analogy, space group R3, with 16 atoms in its primitive cell), went uncalculated, so the energy above the hull may be too low.", "Its Eu has a moment of about 6 μB, which marks it as trivalent, or nearly so. The real trivalent ion has no moment in its ground state, since its orbital moment, which is left out here, cancels its spin. r²SCAN also puts its one empty majority-spin 4f level at or just above the Fermi level, which closes any real gap or makes it far too narrow.", "r²SCAN puts europium's filled 4f states too high, which often closes a gap, and then makes its magnetic order unreliable. In that functional the crystal's electrons nearly fill whole bands, so the real one may well be a semiconductor."]}, "run_times": {"this_property": ["HSE06 single point with band energies, 2 runs (10 atoms, 5×5×5 k-mesh, bands at 18 k-points, spin-polarised): 2.0 to 2.2 min each on 32 vCPUs (Intel Xeon).", "PBEsol+U single point, 2 runs (10 atoms, 3×3×3 k-mesh, spin-polarised): 45 s to 2.7 min each on 4 vCPUs (Intel Xeon).", "PBEsol+U search for the lowest filling of the orbitals (10 atoms, 3×3×3 k-mesh, spin-polarised, light settings): 14 min on 4 vCPUs (Intel Xeon).", "Together these used 3.4 vCPU-hours."]}}